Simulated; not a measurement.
{"formula": "BaSi2O2N2", "space_group": "Cmc2_1", "property": "piezoelectric response", "method": {"name": "r²SCAN, from the Berry phases and stresses of strained cells, the Born charges and the vibrations at Γ, at 0 K", "program": "dft", "known_error": "In our tests of r²SCAN on three crystals like wurtzite, d₃₃ was 2 to 20% from the measured one, and a soft crystal's coefficients, or those whose electrons' and atoms' parts largely cancel, can be much further off."}, "notes": ["The coefficients are the independent ones of one domain, in Voigt's notation, with x along a and y in the plane of a and b. e is for a held strain, and d for a free crystal. Both change sign in the inverted crystal.", "The remaining notes are on the crystal's structure and ground state.", "The gap in r²SCAN is typically 20 to 30% too narrow, by our tests."], "structure": {"cell": {"a": 14.407, "b": 5.333, "c": 4.834}, "sites": [["Ba", "4a", 0, 0.2442, 0], ["Si", "8b", 0.1999, 0.3386, 0.4469], ["O", "8b", 0.0932, 0.2618, 0.5014], ["N", "8b", 0.2207, 0.3676, 0.0927]], "relaxed_in": "r²SCAN", "starting_structure": "a calculated one from the Alexandria database"}, "values": {"largest_longitudinal_e_C_per_m2": null, "largest_longitudinal_d_pC_per_N": null, "largest_shear_d_pC_per_N": null, "size_of_hydrostatic_d_pC_per_N": null, "largest_longitudinal_g_mV_m_per_N": null, "largest_thickness_coupling_k2_percent": null, "largest_shear_thickness_coupling_k2_percent": null, "largest_clamped_film_e31f_C_per_m2": null, "largest_harvesting_figure_GPa": null, "e_C_per_m2": null, "d_pC_per_N": null}, "ground_state": {"method": "r²SCAN", "program": "dft", "energy_above_hull_meV_per_atom": 0, "magnetic_order": "none"}, "notes_on_the_results": {"notes": ["No reliable coefficients were found. With the atoms free, the lowest eigenvalue of the elastic constants, which counts a shear's constant twice, is −6.4 GPa. That rests on soft vibrations, a small error in which would change it greatly, so the calculation can't tell whether the crystal is mechanically stable. The lowest eigenvalue belongs to the strain ε₆, with x along a and y in the plane of a and b. What the strained cells gave in r²SCAN follows. Those numbers are for a cell that is held in this shape, and don't count as results. Elastic constants, with the atoms free and no field: C₁₁ = 234, C₁₂ = 33.6, C₁₃ = 54.2, C₂₂ = 169, C₂₃ = 53.3, C₃₃ = 289, C₄₄ = 109, C₅₅ = 66.2 and C₆₆ = −3.2 GPa. Piezoelectric stress coefficients, with x along a and y in the plane of a and b: e₁₅ = 0.06, e₂₄ = −0.25, e₃₁ = −0.02, e₃₂ = 0.01 and e₃₃ = −0.05 C/m²."]}, "run_times": {"this_property": ["r²SCAN DFPT Γ-point phonons, permittivity and Born charges with their ground state (14 atoms, 75 k-points, further k-points of its own for the field's response): 26 s on 16 vCPUs (AMD EPYC).", "r²SCAN single point with Berry-phase polarisation, 7 runs (14 atoms, 5×5×5 k-mesh): 12 to 16 s each on 4 vCPUs (AMD EPYC), summing to 1.8 min.", "Together these used 14 vCPU-minutes."]}}